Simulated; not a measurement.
{"formula": "ScHf2Ni9", "space_group": "R-3m", "property": "electric field gradients and quadrupole couplings", "method": {"name": "r²SCAN", "program": "our DFT code", "known_error": "In our tests on 74 crystals, none a known magnet or with a U, 83 quadrupole couplings lay typically 10% from the measured ones, but small ones can be far off, and in four salts with nearly degenerate d orbitals Fe's Mössbauer splittings were mostly 1.6 to 3 times too large."}, "notes": ["The gradients are for atoms at rest. Vzz is the tensor's principal value of largest size. A coupling is the size of eQVzz/h, for the isotope's tabulated quadrupole moment Q (Stone, IAEA, INDC(NDS)-0833, 2021). A site's number counts its element's sites in the structure's order.", "Spin–orbit coupling is left out, which can move the gradients at and beside Hf. In our tests it moved some heavy elements' by next to nothing, and Bi's in Bi₂Se₃ by over half.", "The gradients are those of the magnetic state, whose order, uneven filling of the orbitals or slight distortion can give a site a gradient or an asymmetry that the structure's symmetry forbids. Where it makes a site's atoms differ, the largest is given. An NQR line leaves out the hyperfine field of that order, which would split it."], "caution": "Some of these results are doubtful; see the notes after them.", "structure": {"cell": {"a": 4.779, "c": 23.437}, "sites": [["Sc", "3a", 0, 0, 0], ["Hf", "6c", 0, 0, 0.1382], ["Ni", "3b", 0, 0, 0.5], ["Ni", "6c", 0, 0, 0.3339], ["Ni", "18h", 0.1644, 0.8356, 0.2489]], "relaxed_in": "r²SCAN", "starting_structure": "a calculated one from the Alexandria database"}, "values": {"sites": {"Sc": {"Vzz_1e21_V_per_m2": 2.87, "asymmetry": 0.0, "Vzz_axis": "along c", "isotope": "45Sc", "quadrupole_coupling_size_MHz": 15.3, "highest_NQR_line_MHz": 3.27}, "Hf": {"Vzz_1e21_V_per_m2": 5.69, "asymmetry": 0.0, "isotope": "177Hf", "quadrupole_coupling_size_MHz": 464, "highest_NQR_line_MHz": 99.4}, "Ni1": {"Vzz_1e21_V_per_m2": -2.33, "asymmetry": 0.0, "isotope": "61Ni", "quadrupole_coupling_size_MHz": 9.14, "highest_NQR_line_MHz": 4.57}, "Ni2": {"Vzz_1e21_V_per_m2": 0.94, "asymmetry": 0.0, "isotope": "61Ni", "quadrupole_coupling_size_MHz": 3.69, "highest_NQR_line_MHz": 1.85}, "Ni3": {"Vzz_1e21_V_per_m2": -4.14, "asymmetry": 0.29, "isotope": "61Ni", "quadrupole_coupling_size_MHz": 16.2, "highest_NQR_line_MHz": 8.23}}}, "ground_state": {"method": "r²SCAN", "program": "our DFT code", "energy_above_hull_meV_per_atom": 62, "magnetic_order": "ferromagnetic", "kind_of_order_is_decided_in_this_method": false}, "notes_on_the_results": {"notes": ["The gradient at Ni1, Ni2 and Ni3 is less sure than the known error says. In our repeats of gradients over 0.3 × 10²¹ V/m² that passed our other checks, our DFT code's and VASP's sizes differed by over a quarter at 17 of 48 sites of Ni and 12 of 44 of Ir, against 4% of all others.", "At Hf, Ni1, Ni2 and Ni3, a coarser mesh of k-points may change the gradient by up to a quarter, or by 0.04 × 10²¹ V/m² where it is small.", "The remaining notes are on the crystal's structure and ground state.", "Another structure of this formula, one built by analogy in space group R-3m too but with its atoms arranged differently, lies 52 meV per atom below the crystal.", "The magnetic order is undecided, since the lowest states are too close to rank with confidence. DFT often gives a metal weak moments that the real one lacks, so this one's may not be real."]}, "run_times": {"this_property": ["Our DFT code, r²SCAN single point with electric field gradients, 2 runs (12 atoms, spin-polarised): 32 s (784 k-points) and 8.2 min (1,323 k-points) on 16 vCPUs."]}}